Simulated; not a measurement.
{"formula": "BaSb2S4", "space_group": "P2_1/c", "property": "electric field gradients and quadrupole couplings", "method": {"name": "r²SCAN+rVV10", "program": "dft", "known_error": "In our tests on 74 crystals, 83 quadrupole couplings of various elements lay typically 10% from the measured ones, and within 25% four times in five, though small ones can be far off."}, "notes": ["The gradients are for atoms at rest. Vzz is the tensor's principal value of largest size. A coupling is the size of eQVzz/h, for the isotope's tabulated quadrupole moment Q (Stone, IAEA, INDC(NDS)-0833, 2021). A site's number counts its element's sites in the structure's order.", "Spin–orbit coupling is left out, which can move the gradients at and beside Sb. In our tests it moved some heavy elements' by next to nothing, and Bi's in Bi₂Se₃ by over half.", "The remaining notes are on the crystal's structure and ground state.", "The gap in r²SCAN+rVV10 is typically 20 to 30% too narrow, by our tests."], "caution": "Some of these results are doubtful; see the notes after them.", "structure": {"cell": {"a": 8.977, "b": 8.211, "c": 20.525, "beta": 100.95}, "sites": [["Ba", "4e", 0.0183, 0.0529, 0.2981], ["Ba", "4e", 0.4778, 0.5428, 0.1912], ["Sb", "4e", 0.0757, 0.7031, 0.9693], ["Sb", "4e", 0.1991, 0.5237, 0.6241], ["Sb", "4e", 0.3464, 0.0023, 0.886], ["Sb", "4e", 0.3546, 0.1553, 0.504], ["S", "4e", 0.0037, 0.1633, 0.1517], ["S", "4e", 0.1302, 0.0052, 0.5739], ["S", "4e", 0.156, 0.1525, 0.9634], ["S", "4e", 0.2438, 0.6756, 0.7291], ["S", "4e", 0.2686, 0.1548, 0.7839], ["S", "4e", 0.278, 0.5559, 0.9152], ["S", "4e", 0.4227, 0.1543, 0.1536], ["S", "4e", 0.4626, 0.7066, 0.5604]], "relaxed_in": "r²SCAN+rVV10", "starting_structure": "a measured one from the Crystallography Open Database"}, "values": {"sites": {"Ba1": {"Vzz_1e21_V_per_m2": 5.18, "asymmetry": 0.96, "isotope": "137Ba", "quadrupole_coupling_size_MHz": 29.6, "highest_NQR_line_MHz": 16.9}, "Ba2": {"Vzz_1e21_V_per_m2": -3.99, "asymmetry": 0.43, "isotope": "137Ba", "quadrupole_coupling_size_MHz": 22.7, "highest_NQR_line_MHz": 11.7}, "Sb1": {"Vzz_1e21_V_per_m2": -14.9, "asymmetry": 0.08, "Vzz_axis": "at 26° to its shortest bond (to S)", "isotope": "121Sb", "quadrupole_coupling_size_MHz": 196, "highest_NQR_line_MHz": 58.7}, "Sb2": {"Vzz_1e21_V_per_m2": -23.1, "asymmetry": 0.25, "Vzz_axis": "at 57° to its shortest bond (to S)", "isotope": "121Sb", "quadrupole_coupling_size_MHz": 303, "highest_NQR_line_MHz": 89.8}, "Sb3": {"Vzz_1e21_V_per_m2": -26.0, "asymmetry": 0.48, "Vzz_axis": "at 31° to its shortest bond (to S)", "isotope": "121Sb", "quadrupole_coupling_size_MHz": 342, "highest_NQR_line_MHz": 98.5}, "Sb4": {"Vzz_1e21_V_per_m2": -26.2, "asymmetry": 0.21, "Vzz_axis": "at 31° to its shortest bond (to S)", "isotope": "121Sb", "quadrupole_coupling_size_MHz": 343, "highest_NQR_line_MHz": 102}, "S1": {"Vzz_1e21_V_per_m2": -10.5, "asymmetry": 0.96, "isotope": "33S", "quadrupole_coupling_size_MHz": 17.6, "highest_NQR_line_MHz": 10.0}, "S2": {"Vzz_1e21_V_per_m2": 9.49, "asymmetry": 0.51, "isotope": "33S", "quadrupole_coupling_size_MHz": 15.9, "highest_NQR_line_MHz": 8.3}, "S3": {"Vzz_1e21_V_per_m2": -11.1, "asymmetry": 0.8, "isotope": "33S", "quadrupole_coupling_size_MHz": 18.7, "highest_NQR_line_MHz": 10.3}, "S4": {"Vzz_1e21_V_per_m2": 12.4, "asymmetry": 0.06, "isotope": "33S", "quadrupole_coupling_size_MHz": 20.9, "highest_NQR_line_MHz": 10.4}, "S5": {"Vzz_1e21_V_per_m2": 12.9, "asymmetry": 0.15, "isotope": "33S", "quadrupole_coupling_size_MHz": 21.6, "highest_NQR_line_MHz": 10.9}, "S6": {"Vzz_1e21_V_per_m2": -11.9, "asymmetry": 0.3, "isotope": "33S", "quadrupole_coupling_size_MHz": 19.9, "highest_NQR_line_MHz": 10.1}, "S7": {"Vzz_1e21_V_per_m2": 10.6, "asymmetry": 0.82, "isotope": "33S", "quadrupole_coupling_size_MHz": 17.8, "highest_NQR_line_MHz": 9.86}, "S8": {"Vzz_1e21_V_per_m2": -12.0, "asymmetry": 0.31, "isotope": "33S", "quadrupole_coupling_size_MHz": 20.1, "highest_NQR_line_MHz": 10.2}}}, "ground_state": {"method": "r²SCAN+rVV10", "program": "dft", "energy_above_hull_meV_per_atom": 0, "magnetic_order": "none"}, "notes_on_the_results": {"notes": ["By Löwdin's projections, Sb2's p orbital along the axis of Vzz holds 0.99 electrons, and the two across it 0.73 each on average; Sb3's p orbital along the axis of Vzz holds 0.93 electrons, and the two across it 0.73 each on average; Sb4's p orbital along the axis of Vzz holds 0.95 electrons, and the two across it 0.74 each on average. These counts move charge from anions to cations, so they compare only between sites with like neighbours, and to about 0.03 electron. In our tests such counts followed large changes of a gradient, but not always those of about 10%.", "Where the asymmetry is near 1, Vzz's sign and axis say little."]}, "run_times": {"this_property": ["r²SCAN+rVV10 single point with electric field gradients (56 atoms, 32 k-points): 47 s on 16 vCPUs (AMD EPYC).", "r²SCAN+rVV10 single point (56 atoms, 32 k-points): 88 s on 16 vCPUs (AMD EPYC).", "Together these used 36 vCPU-minutes."]}}